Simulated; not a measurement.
{"material": "amorphous SiO₂/largely crystalline HfO₂ with an oxide layer of 50% Lu and 50% P", "family": "dipole layers between amorphous silica and largely crystalline hafnia", "design": {"dopant": "P", "codopant": "Lu", "share": 50}, "added_cations_1e14_per_cm2": {"Lu": 3.63, "P": 3.63}, "method": "Learned potentials made this structure. NEP89 quenched the two films, and PET-MAD relaxed them, and then, with every mass set to 25 u, melted the middle of the stack at 5000 K, held it at 3200 K for 4.5 ps, cooled it to 1400 K in 9 ps and then to 100 K, and relaxed it. r²SCAN at 500 eV (PAW, Γ point, dipole correction) then relaxed it for up to 12 steps, towards 0.12 eV/Å. Atoms tagged 0 stayed where the potentials put them, and those tagged 2 moved as one body. The undoped stacks' and crystalline oxides' values were calculated beforehand in the DFT code, with the same PAW files. A threshold shift is the vacuum step of a blank, which is the same stack with a layer of HfO₂, less this stack's. In trials with P alone, no chain of bonds joined the silica to the hafnia in 3 of 16 cells. The shift of such a cell is that of two separate faces with the oxide between them, and not of a bonded gate stack.", "check_against_measurements": "This method missed its check: for six elements, differences between mean shifts were 0.32 V off, where 0.25 was allowed and predicting no change gives 0.44. That supports a large change's direction, and not its size. The other quantities are unchecked. No measured shift was compared for Lu. No measured shift was compared for P.", "limits": "There is no silicon channel, gate metal or fixed charge, and the layer was put at the interface by hand. The potentials have no explicit long-range electrostatics. PET-MAD's energies favour large dipoles more than r²SCAN's do, so it probably exaggerates differences between layers. The slab's free faces can set its gap. The melt's height is fixed by an assumed volume for each oxide, which the added thickness mostly repeats.", "note": "This is one small glass. Its step scatters from glass to glass by 0.6 to 1.2 V, depending on the layer, so only the mean of many is a prediction. A state's shares are as the DFT code divides it among the atoms, and another division would give other shares.", "zero_of_the_shifts": "The blank only adds HfO₂ to HfO₂, which should shift nothing, yet its vacuum step lies 0.26 ± 0.05 V from that of the stack with no layer, for an unknown cause. So the zero of these shifts is unsure by about that much, and those from the blank were mostly more negative than the measured ones.", "threshold_shift_of_all_cells_V": {"mean": -0.295, "standard_error": 0.094, "cells": 126, "mean_from_the_stack_with_no_layer": -0.034}, "r2SCAN": {"vacuum_step_hafnia_less_silica_eV": -1.119, "slab_gap_eV": 4.302, "highest_filled_state_shares": {"O": 0.94, "Si": 0.0, "Hf": 0.01, "Lu": 0.02, "P": 0.03}, "lowest_empty_state_shares": {"O": 0.39, "Si": 0.0, "Hf": 0.61, "Lu": 0.0, "P": 0.0}, "threshold_shift_V": -0.722, "largest_force_left_eV_per_angstrom": 0.062, "dopants": {"Lu": {"effective_coordination_number": 5.19, "oxygen_bond_angstrom": 2.201, "share_of_its_oxygens_on_Si": 0.37, "share_of_its_oxygens_on_Hf": 0.42}, "P": {"effective_coordination_number": 3.87, "oxygen_bond_angstrom": 1.533, "share_of_its_oxygens_on_Si": 0.0, "share_of_its_oxygens_on_Hf": 0.5}}, "Si_O_Si_bridges": 44, "oxygens_on_one_Si": 7, "O_O_bonds": 0}, "structure_from_the_learned_potentials": {"cell_angstrom": [10.5, 10.5, 30.0], "elements": "O Si O Si O O Si Si O Si O Si O O O O Si O O O O Si Si O O O Si O O O O O Si O O O O Si O O O O Si O O Si Si Si O O O Si O O Si O O O O O O Si Si O O O O O Si Si Si Si O Hf O O Hf O O O Hf Hf O O O Hf O Hf O Hf O O Hf O O O O Hf O O O O O Hf Hf O O Hf Hf O O Hf Hf O Hf O O Hf O O O O O O O O Hf O Hf O Hf O O O O O O Hf O O O Hf Hf Hf Lu O O O P O O O O Lu O O O O Lu O P O P Lu O P O O", "tags": "001110000111110001010111100110010101011101101011111100110110000000000011112222222112121111212222121111112121222222222121111222211122121211112111111111111111111111111111", "positions_angstrom": [[10.264, 2.8, 5.543], [2.263, 7.018, 7.087], [6.692, 6.625, 12.281], [6.585, 0.802, 12.46], [4.114, 6.934, 11.02], [3.798, 2.827, 8.332], [10.419, 5.594, 7.583], [8.931, 3.667, 6.052], [3.517, 6.931, 6.084], [5.734, 6.975, 10.992], [4.23, 3.026, 11.017], [3.257, 3.354, 9.754], [8.196, 4.3, 11.927], [4.046, 10.32, 10.456], [2.628, 7.058, 8.668], [5.298, 7.05, 7.908], [6.586, 6.3, 8.5], [6.445, 9.992, 13.341], [7.691, 7.498, 8.565], [8.837, 6.543, 10.735], [1.378, 5.684, 6.904], [1.087, 1.93, 11.377], [3.064, 10.142, 11.724], [8.988, 2.594, 10.029], [0.26, 0.696, 10.771], [4.754, 1.205, 6.391], [3.985, 2.627, 6.728], [6.472, 0.535, 10.836], [1.737, 9.321, 11.17], [5.816, 10.239, 8.362], [1.142, 0.468, 6.173], [3.55, 9.264, 12.954], [9.658, 3.0, 8.613], [5.258, 1.722, 12.969], [2.437, 2.69, 6.18], [3.616, 3.791, 13.566], [10.167, 6.987, 8.359], [8.256, 5.931, 12.135], [3.135, 4.912, 9.661], [2.547, 1.312, 12.205], [7.506, 3.908, 5.266], [1.606, 6.594, 11.16], [5.604, 9.993, 9.983], [3.308, 9.922, 7.483], [9.195, 6.223, 13.378], [5.055, 7.336, 6.321], [0.543, 9.762, 10.089], [9.086, 7.482, 9.461], [6.207, 5.8, 9.967], [7.94, 1.754, 12.447], [9.696, 8.875, 10.066], [3.274, 5.233, 14.421], [1.452, 8.335, 6.579], [1.031, 9.946, 8.58], [2.801, 6.404, 10.142], [1.818, 2.759, 10.219], [5.306, 8.948, 6.097], [10.051, 3.458, 14.922], [6.021, 8.495, 10.47], [5.923, 6.235, 5.455], [10.247, 4.506, 8.765], [1.723, 9.815, 7.158], [6.281, 4.722, 6.027], [6.855, 5.044, 7.516], [4.933, 3.802, 6.099], [8.547, 2.899, 7.434], [9.44, 5.187, 6.362], [0.447, 2.175, 8.028], [0.943, 2.064, 6.458], [4.836, 10.209, 7.056], [4.017, 2.613, 12.556], [8.855, 2.848, 11.66], [6.02, 5.219, 19.073], [0.772, 9.307, 19.307], [0.653, 6.414, 24.671], [0.648, 8.855, 24.733], [9.402, 2.467, 24.31], [2.398, 6.463, 22.712], [4.148, 6.412, 24.67], [2.4, 1.215, 22.728], [2.398, 7.709, 24.302], [3.326, 6.95, 17.209], [2.435, 5.452, 18.903], [9.399, 9.188, 22.919], [8.905, 2.575, 18.589], [5.901, 2.467, 24.31], [4.171, 0.06, 21.118], [5.916, 1.364, 20.552], [2.385, 2.843, 19.036], [2.388, 6.665, 20.606], [5.896, 6.467, 22.712], [3.616, 5.285, 16.021], [0.652, 5.05, 23.194], [2.399, 3.933, 22.913], [7.65, 8.856, 24.734], [0.65, 3.612, 24.729], [7.362, 7.795, 20.439], [9.399, 7.711, 24.303], [2.484, 0.049, 19.2], [4.81, 7.453, 18.646], [7.811, 0.065, 20.8], [0.51, 2.702, 20.627], [7.723, 2.64, 20.95], [9.362, 6.752, 20.555], [4.15, 10.302, 23.21], [0.605, 0.084, 21.068], [9.402, 6.463, 22.716], [0.833, 4.163, 19.17], [7.651, 10.303, 23.213], [5.901, 3.938, 22.915], [7.651, 1.17, 24.687], [2.4, 2.465, 24.311], [0.65, 10.302, 23.211], [9.403, 3.933, 22.911], [7.653, 5.05, 23.192], [0.653, 1.168, 24.687], [4.148, 8.854, 24.731], [9.423, 1.493, 20.722], [4.151, 1.168, 24.686], [1.706, 2.196, 15.578], [4.077, 7.891, 21.011], [7.453, 8.008, 17.482], [4.2, 2.496, 20.834], [5.901, 9.192, 22.923], [7.653, 3.612, 24.725], [5.9, 1.219, 22.728], [5.899, 7.71, 24.302], [4.001, 8.247, 16.007], [7.586, 9.253, 19.051], [0.47, 3.837, 17.151], [4.149, 5.049, 23.194], [2.399, 9.188, 22.92], [7.621, 5.366, 21.09], [9.401, 1.214, 22.73], [8.463, 5.91, 16.4], [7.648, 6.415, 24.665], [3.986, 6.541, 13.717], [2.406, 1.516, 20.587], [0.749, 5.338, 20.99], [10.118, 0.596, 18.866], [4.149, 3.61, 24.727], [7.593, 4.053, 19.489], [4.046, 9.242, 19.52], [5.719, 6.6, 20.514], [10.2, 5.529, 15.055], [0.674, 9.359, 17.123], [7.042, 7.582, 15.107], [9.922, 1.57, 16.5], [0.434, 2.796, 15.975], [0.986, 8.555, 14.636], [5.772, 10.242, 19.149], [9.447, 8.398, 19.214], [9.388, 5.21, 19.221], [4.23, 3.918, 19.276], [8.025, 0.348, 17.628], [6.046, 2.677, 19.025], [1.701, 5.586, 14.139], [4.099, 5.291, 21.016], [5.267, 8.373, 14.26], [1.102, 6.956, 16.54], [9.194, 1.267, 17.808], [2.371, 8.047, 18.88], [0.495, 8.312, 16.052], [2.094, 7.48, 13.016], [10.456, 2.761, 12.165], [8.01, 7.34, 16.229], [9.41, 8.09, 15.834], [0.707, 7.836, 20.792]]}, "structure_after_r2SCAN": {"cell_angstrom": [10.5, 10.5, 30.0], "elements": "O Si O Si O O Si Si O Si O Si O O O O Si O O O O Si Si O O O Si O O O O O Si O O O O Si O O O O Si O O Si Si Si O O O Si O O Si O O O O O O Si Si O O O O O Si Si Si Si O Hf O O Hf O O O Hf Hf O O O Hf O Hf O Hf O O Hf O O O O Hf O O O O O Hf Hf O O Hf Hf O O Hf Hf O Hf O O Hf O O O O O O O O Hf O Hf O Hf O O O O O O Hf O O O Hf Hf Hf Lu O O O P O O O O Lu O O O O Lu O P O P Lu O P O O", "tags": "001110000111110001010111100110010101011101101011111100110110000000000011112222222112121111212222121111112121222222222121111222211122121211112111111111111111111111111111", "positions_angstrom": [[10.264, 2.8, 5.543], [2.263, 7.018, 7.087], [6.696, 6.614, 12.242], [6.662, 0.732, 12.422], [4.097, 6.978, 10.991], [3.798, 2.827, 8.332], [10.419, 5.594, 7.583], [8.931, 3.667, 6.052], [3.517, 6.931, 6.084], [5.726, 6.965, 10.967], [4.321, 2.896, 10.948], [3.315, 3.338, 9.762], [8.172, 4.274, 11.887], [4.078, 10.298, 10.428], [2.628, 7.058, 8.668], [5.298, 7.05, 7.908], [6.586, 6.3, 8.5], [6.572, 9.899, 13.272], [7.691, 7.498, 8.565], [8.828, 6.508, 10.694], [1.378, 5.684, 6.904], [1.119, 1.932, 11.36], [3.088, 10.095, 11.679], [8.99, 2.571, 10.015], [0.31, 0.69, 10.758], [4.754, 1.205, 6.391], [3.985, 2.627, 6.728], [6.539, 0.5, 10.797], [1.763, 9.276, 11.13], [5.816, 10.239, 8.362], [1.142, 0.468, 6.173], [3.606, 9.207, 12.882], [9.658, 3.0, 8.613], [5.295, 1.576, 12.923], [2.437, 2.69, 6.18], [3.702, 3.669, 13.447], [10.167, 6.987, 8.359], [8.253, 5.904, 12.095], [3.277, 4.903, 9.675], [2.602, 1.263, 12.15], [7.506, 3.908, 5.266], [1.594, 6.502, 11.085], [5.633, 9.976, 9.969], [3.308, 9.922, 7.483], [9.236, 6.185, 13.302], [5.055, 7.336, 6.321], [0.551, 9.746, 10.085], [9.086, 7.481, 9.456], [6.18, 5.783, 9.95], [7.984, 1.72, 12.436], [9.698, 8.871, 10.069], [3.364, 5.097, 14.247], [1.452, 8.335, 6.579], [1.031, 9.946, 8.58], [2.824, 6.37, 10.107], [1.858, 2.797, 10.238], [5.306, 8.948, 6.097], [9.957, 3.289, 14.646], [6.038, 8.477, 10.453], [5.923, 6.235, 5.455], [10.247, 4.506, 8.765], [1.723, 9.815, 7.158], [6.281, 4.722, 6.027], [6.855, 5.044, 7.516], [4.933, 3.802, 6.099], [8.547, 2.899, 7.434], [9.44, 5.187, 6.362], [0.447, 2.175, 8.028], [0.943, 2.064, 6.458], [4.836, 10.209, 7.056], [4.069, 2.464, 12.473], [8.868, 2.833, 11.644], [6.152, 5.048, 18.654], [0.868, 9.14, 18.968], [0.774, 6.238, 24.261], [0.769, 8.68, 24.323], [9.524, 2.292, 23.9], [2.52, 6.287, 22.302], [4.27, 6.237, 24.26], [2.521, 1.04, 22.318], [2.52, 7.533, 23.892], [3.391, 6.802, 16.94], [2.529, 5.299, 18.51], [9.521, 9.012, 22.509], [8.983, 2.396, 18.126], [6.023, 2.292, 23.9], [4.282, -0.091, 20.712], [6.022, 1.204, 20.146], [2.492, 2.671, 18.621], [2.508, 6.503, 20.229], [6.018, 6.291, 22.302], [3.698, 5.107, 15.842], [0.773, 4.874, 22.784], [2.521, 3.758, 22.503], [7.772, 8.68, 24.324], [0.772, 3.436, 24.319], [7.489, 7.625, 20.079], [9.521, 7.536, 23.893], [2.593, -0.114, 18.817], [4.883, 7.233, 18.317], [7.932, -0.1, 20.442], [0.613, 2.533, 20.209], [7.831, 2.478, 20.534], [9.482, 6.556, 20.154], [4.271, 10.126, 22.8], [0.722, -0.073, 20.673], [9.524, 6.288, 22.306], [0.954, 3.996, 18.771], [7.773, 10.128, 22.803], [6.023, 3.762, 22.505], [7.773, 0.994, 24.277], [2.522, 2.289, 23.901], [0.771, 10.126, 22.801], [9.525, 3.758, 22.501], [7.775, 4.874, 22.782], [0.775, 0.992, 24.277], [4.27, 8.678, 24.321], [9.523, 1.346, 20.337], [4.273, 0.992, 24.276], [1.708, 2.066, 15.004], [4.2, 7.744, 20.64], [7.438, 7.82, 17.229], [4.315, 2.339, 20.403], [6.023, 9.016, 22.513], [7.775, 3.437, 24.315], [6.022, 1.044, 22.318], [6.021, 7.534, 23.892], [4.04, 8.169, 15.795], [7.74, 9.105, 18.727], [0.608, 3.635, 16.741], [4.271, 4.874, 22.784], [2.52, 9.012, 22.51], [7.748, 5.182, 20.672], [9.522, 1.038, 22.32], [8.576, 5.795, 16.186], [7.77, 6.239, 24.255], [4.082, 6.411, 13.576], [2.517, 1.356, 20.181], [0.871, 5.156, 20.589], [10.14, 0.387, 18.511], [4.271, 3.435, 24.317], [7.709, 3.885, 19.059], [4.162, 9.089, 19.139], [5.834, 6.429, 20.109], [10.299, 5.348, 14.877], [0.795, 9.252, 16.815], [7.104, 7.396, 14.864], [10.089, 1.323, 16.137], [0.466, 2.604, 15.558], [0.97, 8.426, 14.373], [5.905, 10.05, 18.783], [9.571, 8.18, 18.806], [9.521, 5.012, 18.817], [4.349, 3.747, 18.817], [8.111, 0.147, 17.184], [6.166, 2.488, 18.608], [1.795, 5.453, 13.959], [4.22, 5.122, 20.598], [5.341, 8.281, 14.102], [1.074, 6.823, 16.286], [9.272, 1.064, 17.403], [2.466, 7.893, 18.551], [0.502, 8.189, 15.791], [2.19, 7.385, 12.892], [10.477, 2.772, 12.11], [8.071, 7.203, 15.988], [9.408, 8.068, 15.662], [0.808, 7.658, 20.434]]}, "run_times": ["melt and quench of 2 cells with the learned potential PET-MAD, 64 runs (168 atoms): 2,691 to 5,800 s each on 4 vCPUs (AMD EPYC, Intel Xeon).", "r²SCAN relaxation, 128 runs (168 atoms): 142 to 1,393 s each on 16 vCPUs (AMD EPYC, Intel Xeon).", "HSE06 single point, 4 runs (168 atoms): 432 to 876 s each on 16 vCPUs (AMD EPYC, Intel Xeon)."]}